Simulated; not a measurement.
{"series": "Ir on Sr's site in different crystals", "what_changes": "the host, in order of its band gap", "about": "These values are gathered from the members' own records, and the series may have further members that aren't given here. A pair of members is compared in the methods that have both. The methods disagree on it if two put it in opposite orders, each by more than any stated margin, and it's otherwise too close to tell if one is within that margin. Signs are counted likewise. A percentage is null where the mean size is within the margin. Agreement between methods doesn't show that they're right.", "quantities": [{"quantity": "the donor level, at which it stops being positive, in eV below the conduction-band bottom", "methods_and_checks": ["Each member is one guest atom in a supercell at one k-point, corrected for the cell's size, and usually by a larger cell in r²SCAN, which in narrow gaps has four. With VASP its structures were searched for in PBEsol and relaxed in r²SCAN, with rVV10 where that is named. The hybrids HSE06 and DD-RSH-CAM, in our DFT code, start mainly from those and from each other's, and r²SCAN's levels are set against HSE06's band edges, so the three aren't independent. Spin–orbit coupling is left out. Where an element has several sites, members may be on different ones. A value that isn't settled is left out, and the members' own records have further doubts. On 104 measured levels r²SCAN was 14% of the gap off on average, which passed our mark. It missed on 3d metals on a site and in Ge. On 105 measured levels HSE06 was 13% of the gap off on average, which passed our mark. It missed on 3d metals on a site, on interstitials and in Ge. On 98 measured levels DD-RSH-CAM was 16% of the gap off on average, which passed our mark. It missed on 3d metals on a site, on interstitials, in Ge, on single acceptors, on interstitial hydrogen and on 3d metals. The tests of the method as it's run here weren't blind: the calculation, and our rules for which values count, were refined after results on those cases had been seen, though nothing was fitted to them. In earlier blind tests against measurement, all three passed our mark on hydrogen and missed it on single donors, and r²SCAN passed it on 3d metals and missed it on single acceptors. A level in the gap is never negative, so the tally of signs says nothing here."], "members": [{"member": "SrTiO3 (Pm-3m)", "note": "It is (+1/−1) in r²SCAN and HSE06. The host is probably unstable at 0 K. It has no larger supercell.", "r²SCAN": 0.85, "HSE06": 0.88, "DD-RSH-CAM": 1.35}, {"member": "SrBi2Ta2O9 (Cmc2_1)", "note": "It is (+1/−1) in each method.", "r²SCAN": 1.19, "HSE06": 1.02, "DD-RSH-CAM": 1.12}], "agreement": {"margin": 0.05, "all methods": {"on_each_member's_sign": {"agree": 2, "disagree": 0}, "on_each_pair's_order": {"agree": 0, "disagree": 1}}, "HSE06 against r²SCAN": {"on_each_member's_sign": {"agree": 2, "disagree": 0}, "on_each_pair's_order": {"agree": 1, "disagree": 0}, "mean_difference": -0.07, "mean_absolute_difference_as_percent_of_the_mean_size": 9.8, "mean_absolute_difference_in_changes_between_members_as_percent_of_their_mean_size": 58.8}, "DD-RSH-CAM against r²SCAN": {"on_each_member's_sign": {"agree": 2, "disagree": 0}, "on_each_pair's_order": {"agree": 0, "disagree": 1}, "mean_difference": 0.215, "mean_absolute_difference_as_percent_of_the_mean_size": 27.9, "mean_absolute_difference_in_changes_between_members_as_percent_of_their_mean_size": 167.6}}}, {"quantity": "the acceptor level, at which it turns negative, in eV above the valence-band top", "methods_and_checks": ["Each member is one guest atom in a supercell at one k-point, corrected for the cell's size, and usually by a larger cell in r²SCAN, which in narrow gaps has four. With VASP its structures were searched for in PBEsol and relaxed in r²SCAN, with rVV10 where that is named. The hybrids HSE06 and DD-RSH-CAM, in our DFT code, start mainly from those and from each other's, and r²SCAN's levels are set against HSE06's band edges, so the three aren't independent. Spin–orbit coupling is left out. Where an element has several sites, members may be on different ones. A value that isn't settled is left out, and the members' own records have further doubts. On 104 measured levels r²SCAN was 14% of the gap off on average, which passed our mark. It missed on 3d metals on a site and in Ge. On 105 measured levels HSE06 was 13% of the gap off on average, which passed our mark. It missed on 3d metals on a site, on interstitials and in Ge. On 98 measured levels DD-RSH-CAM was 16% of the gap off on average, which passed our mark. It missed on 3d metals on a site, on interstitials, in Ge, on single acceptors, on interstitial hydrogen and on 3d metals. The tests of the method as it's run here weren't blind: the calculation, and our rules for which values count, were refined after results on those cases had been seen, though nothing was fitted to them. In earlier blind tests against measurement, all three passed our mark on hydrogen and missed it on single donors, and r²SCAN passed it on 3d metals and missed it on single acceptors. A level in the gap is never negative, so the tally of signs says nothing here."], "members": [{"member": "SrTiO3 (Pm-3m)", "note": "It is (+1/−1) in r²SCAN and HSE06. The host is probably unstable at 0 K. It has no larger supercell.", "r²SCAN": 2.48, "HSE06": 2.45, "DD-RSH-CAM": 2.98}, {"member": "SrBi2Ta2O9 (Cmc2_1)", "note": "It is (+1/−1) in each method.", "r²SCAN": 2.57, "HSE06": 2.74, "DD-RSH-CAM": 3.31}], "agreement": {"margin": 0.05, "all methods": {"on_each_member's_sign": {"agree": 2, "disagree": 0}, "on_each_pair's_order": {"agree": 1, "disagree": 0}}, "HSE06 against r²SCAN": {"on_each_member's_sign": {"agree": 2, "disagree": 0}, "on_each_pair's_order": {"agree": 1, "disagree": 0}, "mean_difference": 0.07, "mean_absolute_difference_as_percent_of_the_mean_size": 4.0, "mean_absolute_difference_in_changes_between_members_as_percent_of_their_mean_size": 222.2}, "DD-RSH-CAM against r²SCAN": {"on_each_member's_sign": {"agree": 2, "disagree": 0}, "on_each_pair's_order": {"agree": 1, "disagree": 0}, "mean_difference": 0.62, "mean_absolute_difference_as_percent_of_the_mean_size": 24.6, "mean_absolute_difference_in_changes_between_members_as_percent_of_their_mean_size": 266.7}}}, {"quantity": "formation energy from the elements at 0 K, with the Fermi level in mid-gap, in eV", "methods_and_checks": ["The guest comes from its element at 0 K, and any atom that it replaces returns to its own, so no compound limits their chemical potentials. The Fermi level is in the middle of HSE06's gap, and each method has its own lowest charge there. The elements have r²SCAN's structures and magnetic orders in each method, but for weak moments and moves worth under 0.05 eV, and any change that r²SCAN found in a larger supercell is added in each. Unless it's noted otherwise, the r²SCAN and rev-vdW-DF2 values are VASP's, shifted by our DFT code's difference from it on single points in r²SCAN. The HSE06 value comes from the same code and supercells as its levels, with no dispersion forces. The rev-vdW-DF2 value comes from single points in VASP on r²SCAN's structures and spins, at each charge within 0.5 eV of the lowest in r²SCAN. HSE06's and rev-vdW-DF2's formation energies haven't been checked against measurements."], "members": [{"member": "SrTiO3 (Pm-3m)", "note": "HSE06's value rests on elemental Ir, and a hybrid is poorly suited to a metal with partly filled d bands. The host is probably unstable at 0 K. It has no larger supercell.", "r²SCAN": 8.04, "HSE06": 7.42, "rev-vdW-DF2": 8.12}, {"member": "SrBi2Ta2O9 (Cmc2_1)", "note": "HSE06's value rests on elemental Ir, and a hybrid is poorly suited to a metal with partly filled d bands.", "r²SCAN": 8.44, "HSE06": 7.84, "rev-vdW-DF2": 8.57}], "agreement": {"margin": 0.1, "all methods": {"on_each_member's_sign": {"agree": 2, "disagree": 0}, "on_each_pair's_order": {"agree": 1, "disagree": 0}}, "HSE06 against r²SCAN": {"on_each_member's_sign": {"agree": 2, "disagree": 0}, "on_each_pair's_order": {"agree": 1, "disagree": 0}, "mean_difference": -0.61, "mean_absolute_difference_as_percent_of_the_mean_size": 7.4, "mean_absolute_difference_in_changes_between_members_as_percent_of_their_mean_size": 5.0}, "rev-vdW-DF2 against r²SCAN": {"on_each_member's_sign": {"agree": 2, "disagree": 0}, "on_each_pair's_order": {"agree": 1, "disagree": 0}, "mean_difference": 0.105, "mean_absolute_difference_as_percent_of_the_mean_size": 1.3, "mean_absolute_difference_in_changes_between_members_as_percent_of_their_mean_size": 12.5}}}]}